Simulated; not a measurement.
{"formula": "ZrAu2", "space_group": "P6/mmm", "property": "orbital make-up of the electronic states", "method": {"name": "r²SCAN, with Löwdin's projections of the states", "program": "our DFT code", "known_error": "In our tests on 61 crystals, our DFT code and VASP agreed within 0.05 eV on a centre and 1 point on a share nine times in ten, but another choice of orbitals often changes a share by 10 to 60% of itself, and typically moves a centre by 0.1 eV, or by 0.3 for an early metal's d and 0.7 for a metal's p."}, "notes": ["Our DFT code projects the states on free atoms' orbitals, made orthogonal by Löwdin's method, and our own script averages over energy, so counts and shares are approximate.", "A shell's centre is the mean energy of the middle 80% of its filled states, over all its element's atoms, and its marks are the means around their 10% and 90% points. Its count includes its share of the bonds, so a formally empty shell has one too.", "Energies are from the Fermi level, and states are counted down to −12 eV, or −17 for Zr 4d. A shell may have gaps between its marks, so its centre is a mean and needn't be a level. Weight in a distant band can pull a mark far out, and the centre too.", "Densities of states are of both spins, and are converged to about 5%, except beside narrow peaks and in dips. Those at the Fermi level are averaged over about 0.1 eV, so beside a steep edge they take in its tail.", "The rest of the states lies in shells that aren't named, such as most elements' outer s, or in no orbital, as between the atoms. Most metals' empty p shells aren't projected on, so their neighbours' counts and shares take in part of that weight.", "These states are calculated without spin–orbit coupling, which would split Au 5d."], "caution": "The crystal's structure or ground state is in some doubt; see the notes after the results.", "values": {"filled_shells": {"Zr 4d": {"electrons_per_atom": 3.2, "centre_eV": -2.08, "lower_mark_eV": -6.2, "upper_mark_eV": -0.2}, "Au 5d": {"electrons_per_atom": 9.6, "centre_eV": -4.78, "lower_mark_eV": -6.3, "upper_mark_eV": -2.9}}, "states_at_the_fermi_level_per_eV_per_atom": 0.55, "mean_states_per_eV_per_atom_in_ranges_from_the_fermi_level": {"−1.5 to 0 eV": 0.64, "−0.3 to 0 eV": 0.75, "0 to 0.3 eV": 0.43, "0 to 1.5 eV": 0.41}, "shares_at_the_fermi_level_percent": {"Zr 4d": 64, "Au 5d": 9, "the rest": 27}, "states_at_the_fermi_level_per_eV_per_atom_of_its_element": {"Zr 4d": 1.06, "Au 5d": 0.074}}, "structure": {"cell": {"a": 4.709, "c": 2.893}, "sites": [["Zr", "1a", 0, 0, 0], ["Au", "2d", "1/3", "2/3", 0.5]], "relaxed_in": "r²SCAN", "starting_structure": "a calculated one from the Alexandria database"}, "ground_state": {"method": "r²SCAN", "program": "our DFT code", "energy_above_hull_meV_per_atom": 68, "magnetic_order": "none"}, "notes_on_the_results": {"notes": ["Within 1.5 eV of the Fermi level the density of states, per eV and atom and averaged over about 0.1 eV, is highest (0.92) at −0.35 eV. It stays above half of that from −1.23 to +0.13 eV. Within 1.5 eV of the Fermi level it is lowest (0.28) at +0.55 eV.", "The remaining notes are on the crystal's structure and ground state.", "The crystal lies 68 meV per atom above another structure of this formula, one from the Materials Project in space group I4/mmm."]}, "run_times": {"this_property": ["Our DFT code, r²SCAN single point with density of states (3 atoms, 972 k-points, 5,888-point k-mesh for the density of states): 17 s on 4 vCPUs (Intel Xeon)."]}}